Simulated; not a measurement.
{"formula": "Ga3AlP4", "space_group": "P-43m", "property": "a dopant's or impurity's charge states, levels and formation energy", "of": {"defect": "C on Ga's site"}, "series": ["Guests on Ga's site in Ga3AlP4 (P-43m)", "C on Ga's site in different crystals"], "results": {"r²SCAN": {"method": {"name": "r²SCAN supercell at one k-point, searched from several starting structures in PBEsol, corrected for its size, and set against HSE06's band edges, with the energies of the states that are stable or nearly so from a larger supercell of 96 atoms", "program": "VASP 6.6.1 for the supercells and the alignment of the band edges, and our DFT code for the host's permittivities, gap in HSE06 and competing phases, with our own scripts for the search, the relaxations and the size correction", "known_error": "As it's run here, 16 levels of single donors were 0.12 eV from measured ones on average, or 39% of their mean depth. It gave no value for 4 more, which may be the harder ones. The tests of the method as it's run here weren't blind: the calculation, and our rules for which values count, were refined after results on those cases had been seen, though nothing was fitted to them. With earlier builds and no larger supercell, a blind test missed our pass mark on 20 donors, whose depths were 0.15 eV from measured ones on average (75% of the mean depth). Formation energies were checked only for 8 interstitial 3d metals in Si, and were 0.43 eV (16%) from measured ones on average, and mostly too low.", "formation_energies": "They are VASP's, all raised by 0.02 eV, which is our DFT code's difference from it on single points at a charge of +1, each with its own elements. That is because VASP's PAW files here are lighter."}, "values": {"host_band_gap_in_HSE06_eV": 2.29, "stable_charges": [1, 0, -1], "transition_levels": [{"charges": "+1/0", "above_valence_band_eV": 1.39, "below_conduction_band_eV": 0.9}, {"charges": "0/-1", "above_valence_band_eV": 1.53, "below_conduction_band_eV": 0.75}], "formation_energy_with_fermi_level_at_valence_band_top_eV": {"+1": 2.51, "0": 3.9, "-1": 5.43}, "formation_energy_with_fermi_level_in_mid_gap_eV": 3.65, "growth_for_these_energies": {"favours_the_defect": "most", "chemical_potentials_from_elements_at_0_K_eV": {"C": 0.0, "Ga": -1.05}, "in_equilibrium_with": ["elemental C", "elemental P", "solid GaP from the Materials Project"]}, "unpaired_electrons": {"+1": 0, "0": 1, "-1": 0}}, "bader_charges": {"method": "Bader's partition of r²SCAN's density in our DFT code, on VASP's structures and spins, in units of e. They are usually much smaller than formal charges.", "by_the_cell's_charge": {"+1": {"guest": -1.09, "atom_that_it_replaces": 0.92, "nearest_neighbours": [{"element": "P", "count": 4, "mean_charge": -0.61, "in_the_perfect_crystal": -1.24}]}, "0": {"guest": -1.39, "atom_that_it_replaces": 0.92, "nearest_neighbours": [{"element": "P", "count": 3, "mean_charge": -0.46, "in_the_perfect_crystal": -1.24}]}, "−1": {"guest": -1.79, "atom_that_it_replaces": 0.92, "nearest_neighbours": [{"element": "P", "count": 3, "mean_charge": -0.37, "in_the_perfect_crystal": -1.24}]}}}, "second_code": {"method": "Our DFT code repeated the stable states in r²SCAN as single points on VASP's structures and spins, with its own PAW files and its own energies of the elements. It then searched each for a lower electronic state, with the spin free and the atoms held. The structures, the band edges, any change in a larger supercell and any hydrogen-like estimate are taken from the first calculation, so those aren't checked.", "levels_above_valence_band": {"(+1/0)": {"VASP_eV": 1.39, "dft_eV": 1.41, "difference_as_percent_of_the_gap": 0.8}, "(0/−1)": {"VASP_eV": 1.53, "dft_eV": 1.53, "difference_as_percent_of_the_gap": 0.0}}, "formation_energy_from_the_elements_in_mid_gap": {"VASP_eV": 4.68, "dft_eV": 4.7, "difference_as_percent": 0.4}, "search_by_charge": {"+1": "It found no state more than 0.05 eV lower.", "0": "It found no state more than 0.05 eV lower.", "−1": "It found no state more than 0.05 eV lower."}}, "g0w0": {"method": "Our DFT code ran G₀W₀ from r²SCAN, without spin–orbit coupling, on the host's own cell, with a k-mesh of 3×3×3, and on the defect's closed shells, with the supercell's 48 sites and one k-point. A closed shell's quasiparticle gives the level with the atoms held, and our own code corrects that for the cell's size, taking its charge as a point. VASP's energy of the relaxation that follows is added where an electron leaves, and subtracted where one arrives. A level that takes several electrons at once is the mean of its steps. These levels weren't converged in the cell's size or checked against measurements, and a d or f level can depend strongly on the functional from which G₀W₀ starts.", "host's_gap_eV": 2.5, "levels": {"(+1/0)": {"r²SCAN's_level_as_percent_of_HSE06's_gap": 61, "G₀W₀'s_level_above_its_valence_band_eV": 1.6, "as_percent_of_its_gap": 64, "steps": [{"from_charge": 1, "to_charge": 0, "G₀W₀'s_level_with_the_atoms_held_eV": 1.96, "r²SCAN's_relaxation_energy_eV": 0.29, "change_in_a_larger_supercell_eV": -0.06}]}, "(0/−1)": {"r²SCAN's_level_as_percent_of_HSE06's_gap": 67, "G₀W₀'s_level_above_its_valence_band_eV": 1.62, "as_percent_of_its_gap": 65, "steps": [{"from_charge": -1, "to_charge": 0, "G₀W₀'s_level_with_the_atoms_held_eV": 1.38, "r²SCAN's_relaxation_energy_eV": 0.23, "change_in_a_larger_supercell_eV": 0.01}]}}}}, "HSE06": {"method": {"name": "HSE06 supercell at one k-point, with the atoms relaxed from where r²SCAN left them after a search in PBEsol, and corrected for its size, with r²SCAN's changes of energy in a larger supercell of 96 atoms", "program": "Our DFT code, after the semilocal runs in VASP 6.6.1, with our own scripts for the search, the relaxations and the size correction", "known_error": "As it's run here, 19 levels of single donors were 0.10 eV from measured ones on average, or 32% of their mean depth. It gave no value for 1 more, which may be the harder ones. The tests of the method as it's run here weren't blind: the calculation, and our rules for which values count, were refined after results on those cases had been seen, though nothing was fitted to them. With an earlier build of VASP, no larger supercell and the atoms held, a blind test missed our pass mark on 20 donors, whose depths were 0.13 eV from measured ones on average (59% of the mean depth)."}, "values": {"host_band_gap_eV": 2.29, "stable_charges": [1, -1], "further_charges_may_be_stable": true, "transition_levels": [{"charges": "+1/-1", "above_valence_band_eV": 1.54, "below_conduction_band_eV": 0.75}]}}, "DD-RSH-CAM": {"method": {"name": "DD-RSH-CAM supercell at one k-point, with the atoms relaxed from where r²SCAN left them after a search in PBEsol, and corrected for its size, with r²SCAN's changes of energy in a larger supercell of 96 atoms", "program": "Our DFT code, after the semilocal runs in VASP 6.6.1, with our own scripts for the search, the relaxations and the size correction", "known_error": "As it's run here, 20 levels of single donors were 0.15 eV from measured ones on average, or 50% of their mean depth, and mostly too deep. The tests of the method as it's run here weren't blind: the calculation, and our rules for which values count, were refined after results on those cases had been seen, though nothing was fitted to them. With an earlier build of VASP, no larger supercell and the atoms held, a blind test missed our pass mark on 17 donors, whose depths were 0.19 eV from measured ones on average (79% of the mean depth)."}, "values": {"host_band_gap_eV": 2.38, "stable_charges": [1, -1], "further_charges_may_be_stable": true, "transition_levels": [{"charges": "+1/-1", "above_valence_band_eV": 1.64, "below_conduction_band_eV": 0.74}]}}}, "formation_energy_from_the_elements_in_mid_gap": {"about": "The guest comes from its element at 0 K, and any atom that it replaces returns to its own, so no compound limits their chemical potentials. The Fermi level is in the middle of HSE06's gap, and each method has its own lowest charge there. The elements have r²SCAN's structures and magnetic orders in each method, but for weak moments and moves worth under 0.05 eV, and any change that r²SCAN found in a larger supercell is added in each. Unless it's noted otherwise, the r²SCAN and rev-vdW-DF2 values are VASP's, shifted by our DFT code's difference from it on single points in r²SCAN. The HSE06 value comes from the same code and supercells as its levels, with no dispersion forces. The rev-vdW-DF2 value comes from single points in VASP on r²SCAN's structures and spins, at each charge within 0.5 eV of the lowest in r²SCAN. HSE06's and rev-vdW-DF2's formation energies haven't been checked against measurements.", "r²SCAN": {"program": "VASP, shifted towards our DFT code", "charge": 1, "energy_eV": 4.7}, "HSE06": {"program": "our DFT code", "charge": 1, "energy_eV": 4.66, "by_charge_with_fermi_level_at_valence_band_top_eV": {"+1": 3.51, "−1": 6.59}}, "rev-vdW-DF2": {"program": "VASP, shifted towards our DFT code", "charge": 1, "energy_eV": 4.11}, "agreement": {"on_the_sign": "they agree", "spread_eV": 0.59, "spread_as_percent_of_the_mean_size": 13}}, "explaining_quantities": {"about": "These are for the first supercell, and the charges that came out stable, except those whose energy is only an estimate. Each functional relaxes from the last one's structure, and stops once it's predicted to gain under 8 meV more (16 in r²SCAN, after its first step), so distances may be a few hundredths of an Å off its own minimum, or still the last one's. One k-point can split bonds that should be equal, by as much as 6% for a soft centre in a narrow gap, and so a splitting of that size doesn't show a real distortion. A guest's move off its site may be false too. Orbitals are Kohn–Sham ones at the supercell's one k-point, which misses the band edges, and count from that functional's own valence-band top with no correction for the cell's charge, so they aren't transition levels. The nearest atoms needn't all be bonded.", "host_band_edges_on_r²SCAN's_structure_with_the_mean_potentials_aligned": {"r²SCAN": {"valence_band_top_eV": 0.0, "conduction_band_bottom_eV": 1.89}, "HSE06": {"valence_band_top_eV": -0.26, "conduction_band_bottom_eV": 2.03}}, "host_static_permittivity_in_r²SCAN_principal_values": [10.9, 10.9, 10.9], "r²SCAN": {"moments_and_shares": "within VASP's atomic spheres", "nearest_atoms_of_the_replaced_atom_Å": {"P": [2.36, 2.36, 2.36, 2.36]}, "by_charge": {"+1": {"nearest_atoms_Å": {"P": [1.97, 1.98, 1.98, 1.98]}, "guest_off_its_site_Å": 0.02, "largest_move_of_a_host_atom_Å": 0.4, "the_cell's_moment_μB": 0, "highest_filled_orbital": {"eV": -0.61, "percent_on_the_guest": 0}, "lowest_empty_orbital": {"eV": 1.56, "percent_on_the_guest": 22}}, "0": {"nearest_atoms_Å": {"P": [1.88, 1.88, 1.9, 2.65]}, "guest_off_its_site_Å": 0.41, "largest_move_of_a_host_atom_Å": 0.38, "the_cell's_moment_μB": 1, "moment_on_the_guest_μB": 0.28, "highest_filled_orbital": {"eV": 0.71, "percent_on_the_guest": 34}, "lowest_empty_orbital": {"eV": 1.56, "percent_on_the_guest": 30}}, "-1": {"nearest_atoms_Å": {"P": [1.82, 1.83, 1.84, 3.11]}, "guest_off_its_site_Å": 0.79, "largest_move_of_a_host_atom_Å": 0.41, "the_cell's_moment_μB": 0, "highest_filled_orbital": {"eV": 0.91, "percent_on_the_guest": 40}, "lowest_empty_orbital": {"eV": 2.04, "percent_on_the_guest": 7}}}}, "HSE06": {"moments_and_shares": "Hirshfeld's and Voronoi's, in our DFT code", "nearest_atoms_of_the_replaced_atom_Å": {"P": [2.36, 2.36, 2.36, 2.36]}, "by_charge": {"+1": {"nearest_atoms_Å": {"P": [1.97, 1.98, 1.98, 1.98]}, "guest_off_its_site_Å": 0.03, "largest_move_of_a_host_atom_Å": 0.4, "the_cell's_moment_μB": 0, "highest_filled_orbital": {"eV": -0.63, "percent_on_the_guest": 0}, "lowest_empty_orbital": {"eV": 2.08, "percent_on_the_guest": 10}}, "-1": {"nearest_atoms_Å": {"P": [1.82, 1.82, 1.84, 3.1]}, "guest_off_its_site_Å": 0.8, "largest_move_of_a_host_atom_Å": 0.42, "the_cell's_moment_μB": 0, "highest_filled_orbital": {"eV": 0.89, "percent_on_the_guest": 34}, "lowest_empty_orbital": {"eV": 2.49, "percent_on_the_guest": 3}}}}, "DD-RSH-CAM": {"moments_and_shares": "Hirshfeld's and Voronoi's, in our DFT code", "nearest_atoms_of_the_replaced_atom_Å": {"P": [2.37, 2.37, 2.37, 2.37]}, "by_charge": {"+1": {"nearest_atoms_Å": {"P": [1.97, 1.97, 1.97, 1.98]}, "guest_off_its_site_Å": 0.02, "largest_move_of_a_host_atom_Å": 0.41, "the_cell's_moment_μB": 0, "highest_filled_orbital": {"eV": -0.61, "percent_on_the_guest": 0}, "lowest_empty_orbital": {"eV": 2.15, "percent_on_the_guest": 10}}, "-1": {"nearest_atoms_Å": {"P": [1.82, 1.82, 1.83, 3.08]}, "guest_off_its_site_Å": 0.8, "largest_move_of_a_host_atom_Å": 0.42, "the_cell's_moment_μB": 0, "highest_filled_orbital": {"eV": 0.92, "percent_on_the_guest": 33}, "lowest_empty_orbital": {"eV": 2.6, "percent_on_the_guest": 3}}}}}, "structure": {"host": {"relaxed_in": "r²SCAN", "relaxed_by": "our DFT code", "cell": {"a": 5.459}, "sites": [["Ga", "3c", 0, 0.5, 0.5], ["Al", "1a", 0, 0, 0], ["P", "4e", 0.25, 0.25, 0.25]], "starting_structure": "an ordered model of a disordered alloy, made by putting other elements into a structure from the Materials Project or the Crystallography Open Database and relaxing it with the learned potential PET-OMat"}, "defect_in_r²SCAN": {"supercell_vectors_Å": [[-5.459, -5.459, 5.459], [-5.459, 5.459, 5.459], [-5.459, 0.0, -10.919]], "the_16_nearest_atoms_from_the_guest_by_charge_Å": {"+1": [["P", -1.13, -1.14, 1.14], ["P", -1.14, 1.14, -1.15], ["P", 1.14, 1.14, 1.14], ["P", 1.15, -1.15, -1.15], ["Ga", -2.66, 2.66, 0.05], ["Al", 0.04, -2.67, 2.66], ["Ga", 2.67, 2.66, -0.05], ["Ga", -2.65, -2.67, -0.05], ["Al", -0.03, -2.67, -2.66], ["Al", -0.04, 2.65, 2.67], ["Ga", -2.67, -0.05, -2.67], ["Al", 0.05, 2.66, -2.68], ["Ga", 2.66, -2.67, 0.04], ["Ga", 2.68, -0.05, 2.66], ["Ga", -2.66, 0.04, 2.68], ["Ga", 2.67, 0.04, -2.69]], "0": [["P", -0.96, -0.96, 1.3], ["P", -0.95, 1.31, -0.97], ["P", 1.31, -0.97, -0.97], ["P", 1.52, 1.54, 1.52], ["Ga", -2.46, -2.47, 0.2], ["Al", 0.19, -2.47, -2.47], ["Ga", -2.47, 0.21, -2.47], ["Ga", -2.41, 2.86, 0.28], ["Al", 0.3, 2.86, -2.41], ["Al", 0.27, -2.41, 2.87], ["Ga", 2.88, -2.41, 0.26], ["Ga", -2.41, 0.27, 2.9], ["Ga", 2.9, 0.27, -2.43], ["Ga", 2.94, 0.3, 2.92], ["Ga", 2.95, 2.94, 0.28], ["Al", 0.29, 2.95, 2.94]], "-1": [["P", -0.77, -0.77, 1.47], ["P", -0.76, 1.47, -0.77], ["P", 1.48, -0.77, -0.78], ["P", 1.78, 1.83, 1.77], ["Al", 0.41, -2.26, -2.27], ["Ga", -2.27, 0.45, -2.27], ["Ga", -2.27, -2.28, 0.45], ["Al", 0.46, -2.16, 3.07], ["Ga", -2.16, 3.07, 0.5], ["Al", 0.5, 3.07, -2.16], ["Ga", 3.08, -2.16, 0.47], ["Ga", -2.17, 0.48, 3.09], ["Ga", 3.1, 0.48, -2.17], ["P", -3.64, -0.92, -0.91], ["P", -0.93, -3.66, -0.92], ["P", -0.93, -0.92, -3.67]]}}}, "notes": {"on all the methods": ["Charges from +1 to −1 were calculated, in a supercell of 48 atoms whose images lie 9.5 Å apart. There, at one mean-value k-point, away from Γ, VASP relaxed 36 defect structures with PBEsol, and then, with r²SCAN, the best at each charge that the defect held. A relaxation stops, often at its first step in the second functional, once it is predicted to gain under 4 meV more in the first or 8 meV in the second (16 after its first step), and that gain is counted. One that runs out of steps may have up to 50 meV left. The size correction (after Kumagai and Oba) uses a static permittivity of 10.9. Of the structures in PBEsol, 20 began from random distortions, at charges of +1, 0 and −1. Where PBEsol left other forms near the best there, the lowest few were relaxed in r²SCAN too. Last, five in PBEsol began from the best structure of a nearby charge. That stage found no clearly lower state that is counted. Since the first supercell's size can decide between close structures, one more of them, at a charge of 0, was relaxed in r²SCAN in a larger one too. No clearly lower state came of that.", "Only the nearest neighbours are listed, so longer bonds may be left out.", "Every value leaves out spin–orbit coupling, which in r²SCAN narrows the host's gap by 0.02 eV (1%).", "The host was relaxed with its symmetry kept. On a coarser k-mesh that both codes took, VASP's gap with the supercell's PAW files differs from our DFT code's in HSE06 by +0.000 eV (+0.0%), and in DD-RSH-CAM by +0.007 eV (+0.3%).", "DD-RSH-CAM's share of exact exchange comes from the electronic permittivity in r²SCAN, and wasn't made self-consistent. Fitted to the screening in the random-phase approximation on r²SCAN's bands, its inverse range is 1.25 Å⁻¹.", "The search can still miss a lower structure. In 91 settled defects of a random sample, twelve further random starting structures at each charge that they held lowered the least energy at some Fermi level by over 0.1 eV in 11, in r²SCAN's first supercell. The median of those falls was 0.4 eV (17% of the gap), and the largest 1.9 eV. Counting unstable charges too, 27 of 424 states fell by over 0.1 eV. This record's values include no such further random structures.", "To scale any error here, 0.1 eV is 4.4% of this crystal's gap in HSE06. The tests and other runs of ours that the methods' notes cite mostly used earlier builds of the programs."], "on r²SCAN": ["Aligned by the mean electrostatic potential, HSE06's valence-band top lies 0.26 eV below r²SCAN's, and its conduction-band bottom 0.14 eV above r²SCAN's, whose gap is 1.89 eV with the supercell's settings. Unless it is said below, a deep level stays put while those edges move, so its depth changes by that edge's shift.", "With r²SCAN, VASP also relaxed the states that are stable or nearly so in a larger supercell, of 96 atoms whose images lie 13.4 Å apart, and corrected them likewise. That changed their energies by +0.10 eV at +1, +0.03 eV at 0 and +0.05 eV at −1. The results include those changes, while the structures and the relaxation that follows a capture are the first cell's. Any other charge takes the change of the nearest one that was repeated. Counting from the valence-band top, the first cell alone gave (+1/0) at 1.45 eV; (0/−1) at 1.52 eV.", "At a charge of +1, it has 4 P at 1.98 Å, where Ga had 4 P at 2.36 Å. At a charge of 0, with one unpaired electron and 72% of the atoms' spin on one C and one P, it has 3 P at 1.89 Å, where Ga had 4 P at 2.36 Å (of which 1 P is now 2.65 Å away), and lies 0.4 Å off the site. At a charge of −1, it has 3 P at 1.83 Å, where Ga had 4 P at 2.36 Å (of which 1 P is now 3.11 Å away), and lies 0.8 Å off the site.", "These energies put the crystal 3 meV per atom above its competing phases of other formulas, which is within the functional's error, so it is taken as level with them, which narrows the chemical potentials' range or fixes them.", "The atoms then move, by 3.2 amu^½ Å in mass-weighted distance, and give 0.70 eV to phonons, so the emission peaks at 0.69 eV. Of that relaxation, 0.03 eV is the correction for the cell's size, mostly for the ions' polarisation beyond it. The motion and its forces are only those within the cell. By the forces that set off that motion, the phonons' mean energy is 23 meV, and so the Huang–Rhys factor is 31. That makes the band 0.30 eV wide at half its height in the cold, and 0.46 eV at 300 K. The two states' parabolas cross 0.17 eV up, which is the classical barrier to capture without light. Any error in HSE06's gap passes into these energies. Stiff modes rule the phonons' mean energy, so the Huang–Rhys factor is a lower bound. In our tests of an earlier version of this method in GaN, emission peaks were 0.15 to 0.9 eV too low, or 4 to 26% of its gap.", "The charge 0 is stable by only 0.07 eV, which is within this method's error, so it may not be stable at all.", "The chemical potentials rest on energies at 0 K in r²SCAN, by our DFT code, of the elements, the host and any competing phases, each relaxed within its symmetry and searched for lower magnetic states in small cells. Those phases were picked from lists of known and predicted crystals by earlier calculations and learned potentials' estimates, so one may have been missed. Unmeasured cells that seem to be only the host with a little of the guest weren't counted."], "on HSE06": ["Our DFT code then relaxed the perfect cell and three of the defect's structures in HSE06, on the same lattice. The perfect cell's atoms hardly moved. The valence-band top and the gap of 2.29 eV are HSE06's by our DFT code for the crystal's own cell, whose atoms were relaxed likewise, but on a k-mesh and with its symmetry kept. That hardly changed the gap.", "At each structure's end our DFT code searched for a lower electronic state, with the net spin free. The atoms were held in that search, so it can miss a state that is lower only once they have moved. For the states that count it found none more than 0.03 eV lower.", "With r²SCAN, VASP also relaxed the states that are stable or nearly so in a larger supercell, of 96 atoms whose images lie 13.4 Å apart, and corrected them likewise. That changed their energies by +0.10 eV at +1, +0.03 eV at 0 and +0.05 eV at −1. HSE06 wasn't run in that cell, and its energies at those charges are given the same changes. Any other charge takes the change of the nearest one that was repeated.", "As the Fermi level rises through the gap, the defect's charge goes from +1 to −1. (+1/−1) lies 1.54 eV above the valence-band top and 0.75 eV below the conduction-band bottom. It takes more than one electron at once, but there the charge 0 lies 0.02 eV higher, so near that a negative U isn't shown.", "At a charge of +1, it has 4 P at 1.98 Å, where Ga had 4 P at 2.36 Å. At a charge of −1, it has 3 P at 1.83 Å, where Ga had 4 P at 2.36 Å (of which 1 P is now 3.10 Å away), and lies 0.8 Å off the site.", "The defect's own relaxation in HSE06 gained 0.00 eV at +1, 0.01 eV at 0 and 0.00 eV at −1.", "The following capture's numbers are only for information, and aren't settled, since one of its two states isn't counted as stable. At a charge of −1 the defect can capture a hole from the valence-band top, which frees 1.51 eV. The atoms then move, by 2.1 amu^½ Å in mass-weighted distance, and give 0.27 eV to phonons, so the emission peaks at 1.24 eV. Of that relaxation, 0.04 eV is the correction for the cell's size, mostly for the ions' polarisation beyond it. The motion and its forces are only those within the cell. By the forces that set off that motion, the phonons' mean energy is 35 meV, and so the Huang–Rhys factor is 7.7. That makes the band 0.23 eV wide at half its height in the cold, and 0.30 eV at 300 K. The two states' parabolas cross 1.4 eV up, which is the classical barrier to capture without light. Any error in HSE06's gap passes into these energies. This capture is at the level (0/−1), 1.51 eV above the valence-band top and 0.77 eV below the conduction-band bottom. That isn't among the levels above, since the state at a charge of 0 misses being stable by 0.02 eV where it comes nearest. In that state, with one unpaired electron and 57% of the atoms' spin on one C and one P, it has 3 P at 1.89 Å, where Ga had 4 P at 2.36 Å (of which 1 P is now 2.66 Å away), and lies 0.4 Å off the site."], "on DD-RSH-CAM": ["Our DFT code then relaxed the perfect cell and three of the defect's structures in DD-RSH-CAM, on the same lattice. The perfect cell's atoms moved by up to 0.01 Å, which gained 0.01 eV, and the defect's structures were given the same moves beforehand. The valence-band top and the gap of 2.38 eV are DD-RSH-CAM's by our DFT code for the crystal's own cell, whose atoms were relaxed likewise, but on a k-mesh and with its symmetry kept. That widened the gap by 0.01 eV. DD-RSH-CAM's share of exact exchange falls from 100% at short range to 11% at long range, which is the inverse of the crystal's electronic permittivity, and is half way between at 0.4 Å.", "At each structure's end our DFT code searched for a lower electronic state, with the net spin free. The atoms were held in that search, so it can miss a state that is lower only once they have moved. For the states that count it found none more than 0.03 eV lower.", "With r²SCAN, VASP also relaxed the states that are stable or nearly so in a larger supercell, of 96 atoms whose images lie 13.4 Å apart, and corrected them likewise. That changed their energies by +0.10 eV at +1, +0.03 eV at 0 and +0.05 eV at −1. DD-RSH-CAM wasn't run in that cell, and its energies at those charges are given the same changes. Any other charge takes the change of the nearest one that was repeated.", "As the Fermi level rises through the gap, the defect's charge goes from +1 to −1. (+1/−1) lies 1.64 eV above the valence-band top and 0.74 eV below the conduction-band bottom. It takes more than one electron at once, but there the charge 0 lies 0.01 eV higher, so near that a negative U isn't shown.", "That puts (+1/0) 0.90 eV and (0/−1) 0.75 eV below HSE06's conduction-band bottom.", "At a charge of +1, it has 4 P at 1.97 Å, where Ga had 4 P at 2.37 Å. At a charge of −1, it has 3 P at 1.83 Å, where Ga had 4 P at 2.37 Å (of which 1 P is now 3.08 Å away), and lies 0.8 Å off the site.", "The defect's own relaxation in DD-RSH-CAM gained 0.01 eV at +1, 0.01 eV at 0 and 0.02 eV at −1.", "The following capture's numbers are only for information, and aren't settled, since one of its two states isn't counted as stable. At a charge of −1 the defect can capture a hole from the valence-band top, which frees 1.63 eV. The atoms then move, by 2.0 amu^½ Å in mass-weighted distance, and give 0.26 eV to phonons, so the emission peaks at 1.37 eV. Of that relaxation, 0.04 eV is the correction for the cell's size, mostly for the ions' polarisation beyond it. The motion and its forces are only those within the cell. By the forces that set off that motion, the phonons' mean energy is 35 meV, and so the Huang–Rhys factor is 7.5. That makes the band 0.22 eV wide at half its height in the cold, and 0.29 eV at 300 K. The two states' parabolas cross 1.8 eV up, which is the classical barrier to capture without light. Any error in DD-RSH-CAM's gap passes into these energies. This capture is at the level (0/−1), 1.63 eV above the valence-band top and 0.74 eV below the conduction-band bottom. That isn't among the levels above, since the state at a charge of 0 misses being stable by 0.01 eV where it comes nearest. In that state, with one unpaired electron and 57% of the atoms' spin on one C and one P, it has 3 P at 1.88 Å, where Ga had 4 P at 2.37 Å (of which 1 P is now 2.65 Å away), and lies 0.4 Å off the site."]}, "run_times": ["HSE06 single point, with a search for lower states, in our DFT code, 2 runs (48 atoms): 161 to 264 s each on 8 vCPUs (Intel Xeon).", "HSE06 relaxation, with a search for lower states, in our DFT code, 4 runs (48 atoms): 106 to 259 s each on 8 vCPUs (AMD EPYC, Intel Xeon).", "HSE06 band edges of the host in our DFT code, 2 runs (8 atoms): 19 to 21 s each on 16 vCPUs (Intel Xeon).", "HSE06 relaxation of the host's own cell in our DFT code (8 atoms): 9 s on 8 vCPUs (AMD EPYC).", "DD-RSH-CAM single point, with a search for lower states, in our DFT code, 2 runs (48 atoms): 128 to 152 s each on 8 vCPUs (AMD EPYC).", "DD-RSH-CAM relaxation, with a search for lower states, in our DFT code, 4 runs (48 atoms): 82 to 426 s each on 8 vCPUs (AMD EPYC, Intel Xeon).", "DD-RSH-CAM band edges of the host in our DFT code, 2 runs (8 atoms): 19 to 20 s each on 16 vCPUs (Intel Xeon).", "DD-RSH-CAM relaxation of the host's own cell in our DFT code (8 atoms): 35 s on 8 vCPUs (Intel Xeon).", "HSE06 single point of a reference in our DFT code, 2 runs (4 atoms): 16 to 28 s each on 8 vCPUs (AMD EPYC).", "r²SCAN single point, with a search for lower states, in our DFT code, 4 runs (48 atoms): 28 to 76 s each on 8 vCPUs (AMD EPYC, Intel Xeon).", "r²SCAN single point of a reference in our DFT code, 2 runs (4 atoms): 4 s each on 8 vCPUs (AMD EPYC).", "G₀W₀ of the host in our DFT code (8 atoms): 12 s on 16 vCPUs (Intel Xeon).", "G₀W₀ of a doped supercell in our DFT code, 2 runs (48 atoms): 29 to 36 s each on 16 vCPUs (AMD EPYC, Intel Xeon)."]}